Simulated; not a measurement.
{"formula": "PbSe", "space_group": "Fm-3m", "property": "point defect", "of": {"defect": "Se on Pb's site"}, "method": {"name": "HSE06 supercell at one k-point, with the atoms held where r²SCAN+rVV10 left them after a search in PBEsol, and corrected for its size", "program": "VASP 6.6.1, with our DFT code for the band gap and the permittivities, our DFT code for the step to the valence-band top, and pydefect 0.10.1 for the correction", "known_error": "This sort of defect wasn't checked systematically, but donors' levels deeper than 0.1 eV were 0.3 eV from measured ones on average, and anion vacancies' 0.5 eV. Any check of this hybrid's levels against measurement, here or in the notes, used r²SCAN's step from the supercell's highest filled level to the valence-band top. None was repeated with the hybrid's own step, which is used here. That step is calculated in our DFT code, and is taken to be the same in VASP."}, "notes": ["Charges from +2 to −2 were calculated, in a supercell of 54 atoms whose images lie 13.0 Å apart. There, at one mean-value k-point, away from Γ, VASP relaxed 19 defect structures with PBEsol, and then, with r²SCAN+rVV10, the best at each charge that the defect held. A relaxation stops, often at its first step in the second functional, once it is predicted to gain under 4 meV more in the first or 8 meV in the second, and that gain is counted. One that runs out of steps may have up to 50 meV left. The size correction (after Kumagai and Oba) uses a static permittivity of over 200.", "Only the nearest neighbours are listed, so longer bonds may be left out.", "The remaining notes are on the crystal's structure and ground state.", "Without spin–orbit coupling, the gap in r²SCAN+rVV10 of a compound of Pb, Bi or Po can be far wider than the real one, as it is in PbTe and Bi₂Te₃.", "With spin–orbit coupling a gap in r²SCAN+rVV10 is usually too narrow, so it needn't be nearer the real one than the gap without."], "caution": "Some of these results are doubtful; see the notes after them.", "structure": {"cell": {"a": 6.14}, "sites": [["Pb", "4a", 0, 0, 0], ["Se", "4b", 0.5, 0.5, 0.5]], "relaxed_in": "r²SCAN+rVV10", "starting_structure": "a calculated one from the Materials Project"}, "values": {"host_band_gap_eV": 0.72, "stable_charges": [2, 0, -2], "further_charges_may_be_stable": true, "transition_levels": [{"charges": "+2/0", "above_valence_band_eV": 0.1, "below_conduction_band_eV": 0.62}, {"charges": "0/-2", "above_valence_band_eV": 0.13, "below_conduction_band_eV": 0.59}]}, "ground_state": {"method": "r²SCAN+rVV10", "program": "our DFT code", "energy_above_hull_meV_per_atom": 0, "magnetic_order": "none"}, "notes_on_the_results": {"notes": ["VASP then ran HSE06 on five of the defect's structures and on the perfect cell, with the atoms held. Those are the states that were stable in r²SCAN or might become so, and the hybrid hasn't tested any other charge. The valence-band top is the perfect cell's highest level, moved by HSE06's own step from its k-point to the true top, and the gap of 0.7 eV is HSE06's by our DFT code. Spin–orbit coupling is left out, and may narrow that gap by up to about 1 eV. The step from the perfect cell's highest filled level to the valence-band top is 0.39 eV, by two HSE06 runs in our DFT code on r²SCAN+rVV10's structures: the perfect supercell at its one k-point, and the crystal's own cell on a k-mesh. Having only one k-point shifts that level, usually downwards through the exact exchange, and counting the step from it cancels that error.", "As the Fermi level rises through the gap, the defect's charge goes from +2 to 0, then −2. (+2/0) lies 0.10 eV above the valence-band top and 0.62 eV below the conduction-band bottom. It takes more than one electron at once, but there the charge +1 lies 0.06 eV higher, so near that a negative U isn't shown. (0/−2) lies 0.13 eV above the valence-band top and 0.59 eV below the conduction-band bottom. It takes more than one electron at once (negative U), and there the charge −1 lies 0.13 eV higher by a hydrogen-like estimate.", "Counting from the valence-band top, the study from r²SCAN+rVV10's energies, in the same gap, has (0/−2) at 0.12 eV.", "At a charge of +2, it has 3 Se at 2.41 to 2.47 Å, where Pb had 6 Se at 3.07 Å (of which 3 Se are now 3.51 to 3.59 Å away), and lies 0.7 Å off the site. At a charge of 0, it has 3 Se at 2.50 to 2.65 Å, where Pb had 6 Se at 3.07 Å (of which 3 Se are now 3.99 to 4.04 Å away), and lies 1.3 Å off the site. At a charge of −2, it has 2 Se at 2.40 to 2.99 Å and 1 Pb at 2.86 Å, where Pb had 6 Se at 3.07 Å (of which 4 Se are now 3.65 to 4.60 Å away), and lies 1.7 Å off the site, and one Se atom has moved 0.7 Å away from the defect's site.", "That near the valence-band top, and at so high a charge, (+2/0) may not lie in the gap at all, given the error of the correction for the cell's size.", "The remaining notes are on the crystal's structure and ground state.", "The crystal's relaxation began in space group Pnma with 8 atoms in the primitive cell, and ended within 0.03 Å of the higher symmetry of space group Fm-3m.", "An estimate puts this formula's other structure higher. It rests on a stored DFT result in our DFT code's r²SCAN+rVV10."]}, "run_times": {"this_property": ["Our DFT code, r²SCAN single point, 2 runs (2 atoms): 3 s (6×6×6 k-mesh) and 4 s (9×9×9 k-mesh) on 4 vCPUs (AMD EPYC).", "Our DFT code, r²SCAN single point with band energies, 3 runs (2 atoms, 7×7×7 k-mesh): from 3 s (bands at 73 k-points) to 4 s (bands at 4 k-points) on 4 vCPUs (AMD EPYC), summing to 10 s.", "Our DFT code, HSE06 single point (2 atoms, 6×6×6 k-mesh): 6 s on 16 vCPUs (AMD EPYC).", "Our DFT code, r²SCAN DFPT Γ-point phonons, permittivity and Born charges with their ground state (2 atoms, 9×9×9 k-mesh, further k-points of its own for the field's response): 20 s on 4 vCPUs (AMD EPYC).", "Our DFT code, r²SCAN DFPT Γ-point phonons with their ground state (2 atoms, 14×14×14 k-mesh): 7 s on 16 vCPUs (AMD EPYC).", "pydefect, finite-size charge corrections, 23 runs: 2 to 4 s each on 4 vCPUs (AMD EPYC), summing to 52 s.", "Our DFT code, HSE06 single point of the perfect supercell for the step to the valence-band top (54 atoms, 1 k-point): 32 s on 16 vCPUs (Intel Xeon).", "Our DFT code, HSE06 single point with band edges for the step to the valence-band top (2 atoms, 392 k-points): 12 s on 16 vCPUs (Intel Xeon).", "Its runs, timed or not, include those on the perfect crystal, and the semilocal search for the defect's structures."]}}